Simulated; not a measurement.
{"formula": "NdAlO3", "space_group": "R-3c", "property": "the electronic and static permittivities, Born charges and optical vibrations at Γ", "method": {"name": "the dielectric response, starting from the crystal as relaxed in BLYP", "program": "our DFT code", "run_in": "BLYP", "as_run": ["Our DFT code calculated the response to a field and the vibrations at Γ by perturbation theory in BLYP, for the relaxed crystal."], "by_quantity": ["birefringence: BLYP, of the electrons alone, at long wavelengths; in size", "refractive index: BLYP, of the electrons alone, at long wavelengths"], "in_general": "Perturbation theory gives the electronic permittivity and, except in most magnets, the Born charges. Where it can't take the ground state's functional, another stands in. Harmonic vibrations give the ions' part. Against measurements, r²SCAN's electronic permittivity was typically 5% off (HSE06's 2%), at worst 31% high or 66% low, and the top frequency 3%. Across 120 crystals, r²SCAN's static permittivity was typically 4% off below 20, and 21% above. Our DFT code gives the electrons' response and force constants. A repeat uses VASP. Our own scripts take slopes where runs give only forces or Berry phases, impose symmetry and sum rules, find the modes, and apply Gonze and Lee's formulas.", "caveats": ["Our PAW files hold the 4f electrons of Nd in the core, as those of a trivalent ion, so its 4f moments and levels are left out unless a method treats that shell by name."]}, "notes": ["Our DFT code calculated the response to a field and the vibrations at Γ by perturbation theory in BLYP, for the relaxed crystal."], "values": {"electronic_permittivity": 4.43, "static_permittivity": 30.4, "refractive_index": 2.104, "birefringence": 0.03, "lowest_optical_vibration_at_Γ_in_cm⁻¹": 45, "highest_vibration_at_Γ_without_the_longitudinal_shift_in_cm⁻¹": 711, "highest_vibration_at_Γ_with_the_longitudinal_shift_in_cm⁻¹": 711}, "structure": {"cell": {"a": 5.435, "c": 13.136}, "sites": [["Nd", "6a", 0, 0, 0.25], ["Al", "6b", 0, 0, 0], ["O", "18e", 0.4453, 0, 0.25]], "relaxed_in": "BLYP", "starting_structure": "a calculated one from the Materials Project"}, "notes_on_the_results": {"notes": ["Electronic permittivity ε∞, with the ions held: 4.47 in the plane of a and b and 4.34 along c, with a mean of 4.43. Well below the gap and above the vibrations, the mean gives a refractive index of 2.104, and the birefringence is 0.030, with the lower index for a field along c.", "Born charges in e, as means over directions: Nd +4.18, Al +3.01, O −2.40.", "Static permittivity, with the ions free and the cell held: 22.9 in the plane of a and b and 45.5 along c, with a mean of 30.4. Of the 26.0 that the ions add to the mean, 12.2 comes from the vibration at 119 cm⁻¹ (kinetic energy 57% O, 33% Nd and 10% Al), 8.20 from that at 182 cm⁻¹ (58% O, 29% Nd and 13% Al) and 3.82 from that at 397 cm⁻¹ (65% Al and 35% O). The polar vibrations' mean frequency, weighted by what each adds and taken over inverse squares, is 150 cm⁻¹.", "Optical vibrations at Γ, without the longitudinal shift, run from 45 to 711 cm⁻¹, and number 27. The lowest one's kinetic energy is 78% O and 22% Nd, and the highest one's 100% O. With the field that a long polar wave brings, the polar vibrations reach 683 cm⁻¹ at most, so the highest frequency is still the 711 of one that isn't polar."]}, "run_times": {"this_calculation": ["Our DFT code, BLYP DFPT Γ-point phonons, permittivity and Born charges with their ground state (10 atoms, 108 k-points, 144-point k-mesh for the field's response in a reduced basis): 83 s on 4 vCPUs (AMD EPYC)."]}}